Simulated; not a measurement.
{"formula": "ScMnAu4", "space_group": "P4/mmm", "property": "electric field gradients and quadrupole couplings", "method": {"name": "r²SCAN", "program": "dft", "known_error": "These runs use the DFT code's usual PAW data, as the ground state did."}, "notes": ["The gradients are for atoms at rest. Vzz is the tensor's principal value of largest size. A coupling is the size of eQVzz/h, for the isotope's tabulated quadrupole moment Q (Stone, IAEA, INDC(NDS)-0833, 2021). A site's number counts its element's sites in the structure's order.", "Spin–orbit coupling is left out, which can move the gradients at and beside Au. In our tests it moved some heavy elements' by next to nothing, and Bi's in Bi₂Se₃ by over half.", "The gradients are those of the magnetic state, whose order, uneven filling of the orbitals or slight distortion can give a site a gradient or an asymmetry that the structure's symmetry forbids. Where it makes a site's atoms differ, the largest is given. An NQR line leaves out the hyperfine field of that order, which would split it.", "The remaining notes are on the crystal's structure and ground state.", "r²SCAN can give a metal moments that are too large, or that the real one lacks, and can choose the wrong order."], "caution": "Some of these results are doubtful; see the notes after them.", "values": {"sites": {"Sc": {"Vzz_1e21_V_per_m2": -0.26, "asymmetry": 0.0, "isotope": "45Sc", "quadrupole_coupling_size_MHz": 1.38, "highest_NQR_line_MHz": 0.296}, "Mn": {"Vzz_1e21_V_per_m2": -0.73, "asymmetry": 0.0, "isotope": "55Mn", "quadrupole_coupling_size_MHz": 5.85, "highest_NQR_line_MHz": 1.76}, "Au1": {"Vzz_1e21_V_per_m2": -8.02, "asymmetry": 0.0, "Vzz_axis": "along c (along its bonds to Au and Sc)", "isotope": "197Au", "quadrupole_coupling_size_MHz": 106, "highest_NQR_line_MHz": 53.1}, "Au2": {"Vzz_1e21_V_per_m2": -14.3, "asymmetry": 0.0, "Vzz_axis": "along c (along its bonds to Au and Mn)", "isotope": "197Au", "quadrupole_coupling_size_MHz": 189, "highest_NQR_line_MHz": 94.7}}}, "structure": {"cell": {"a": 3.497, "c": 8.646}, "sites": [["Sc", "1a", 0, 0, 0], ["Mn", "1d", 0.5, 0.5, 0.5], ["Au", "2g", 0, 0, 0.3403], ["Au", "2h", 0.5, 0.5, 0.1681]], "relaxed_in": "r²SCAN", "starting_structure": "a calculated one from the Open Quantum Materials Database"}, "ground_state": {"method": "r²SCAN", "program": "dft", "energy_above_hull_meV_per_atom": 18, "magnetic_order": "antiferromagnetic"}, "notes_on_the_results": {"notes": ["By Löwdin's projections in the DFT code, Au1's d orbitals hold 9.73 electrons, and dxy + dx²−y² − (dxz + dyz)/2 − dz² is +0.03, with z along the axis of Vzz; Au2's d orbitals hold 9.65 electrons, and dxy + dx²−y² − (dxz + dyz)/2 − dz² is +0.01, with z along the axis of Vzz. These counts move charge from anions to cations, so they compare only between sites with like neighbours, and to about 0.03 electron. A positive imbalance makes Vzz more positive, but uneven p orbitals, which aren't counted, often outweigh it.", "The gradient at Au1 and Au2 is less sure than the known error says. Those of linear gold(I) were 11 to 38% too small, and those of square-planar gold(III) up to 1.9 mm/s off, most of all where the measured one is near zero.", "At Sc and Mn, a coarser mesh of k-points may change the gradient by up to a quarter, or by 0.04 × 10²¹ V/m² where it is small."]}, "run_times": {"this_property": ["r²SCAN single point with electric field gradients (12 atoms, 900 k-points, spin-polarised): 94 s on 16 vCPUs (Intel Xeon).", "r²SCAN single point with electric field gradients on a coarser k-mesh as a check (12 atoms, 392 k-points, spin-polarised): 2.4 min on 4 vCPUs (Intel Xeon).", "r²SCAN single point (12 atoms, 392 k-points, spin-polarised): 26 s on 16 vCPUs (AMD EPYC).", "Together these used 42 vCPU-minutes."]}}